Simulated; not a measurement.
{"formula": "Ti3Ni4Ge2Si2", "space_group": "Immm", "property": "optical response and colour of a metal", "method": {"name": "r²SCAN", "program": "dft", "known_error": "In our tests on 21 metals, its reflectance near 633 nm missed the measured one by 4 percentage points in the median, but by 19 to 28 in copper, TiN and AuAl₂, and in an earlier test by 38 in VN."}, "notes": ["The spectrum is that of independent particles, without local fields or spin–orbit coupling. The free electrons' damping isn't calculated, but taken as 0.1 eV. The transitions between bands are smeared by 0.1 eV, and their lifetimes, which would smooth peaks and dips, are left out.", "A reflectance is a flat surface's at normal incidence, and the colour is that of its mirror reflection in daylight. They and ε are means over polarisations. The film is free-standing and has that mean ε, and the sunlight is AM1.5G. The sphere is far smaller than the wavelength, and a value for a range is a mean over photon energy. The dip is the lowest clear local minimum from 390 to 750 nm, and its place is only rough."], "caution": "Some of these results are doubtful; see the notes after them.", "structure": {"cell": {"a": 3.73, "b": 6.333, "c": 12.28}, "sites": [["Ti", "2a", 0, 0, 0], ["Ti", "4j", 0.5, 0, 0.3735], ["Ni", "8l", 0, 0.3004, 0.3185], ["Ge", "4h", 0, 0.2003, 0.5], ["Si", "4i", 0, 0, 0.2137]], "relaxed_in": "r²SCAN", "starting_structure": "a calculated one from the Open Quantum Materials Database"}, "values": {"unscreened_plasma_energy_of_free_electrons_eV": null, "polarisation_of_plasmon_and_onset": "none, as they are those of the mean ε", "lowest_plasmon_eV": null, "interband_onset_eV": null, "reflectance_percent": {"450 nm": 46, "550 nm": 53, "633 nm": 56, "650 nm": 56}, "permittivity_at_633_nm": {"ε1": 3.6, "ε2": 27}, "dip_in_reflectance": {"wavelength_nm": 720, "reflectance_percent": 52}, "interband_ε2": {"0.5 eV": 66, "0.75 eV": 36, "1 eV": 29, "1.25 eV": 29, "1.5 eV": 24, "2 eV": 26, "3 eV": 15, "5 eV": 9.7}, "colour_CIELAB": {"L*": 78, "a*": 1, "b*": 6, "C*": 6}, "sunlight_absorbed_by_an_opaque_piece_percent": 46, "daylight_through_a_10_nm_film_percent": 22, "width_of_hyperbolic_range_eV": 0.0, "absorption_of_a_small_sphere_in_water_um2_per_um3": {"400 to 700 nm": 13, "700 to 1350 nm": 4.2}, "mean_interband_ε2_from_800_to_2500_nm": 34}, "ground_state": {"method": "r²SCAN", "program": "dft", "energy_above_hull_meV_per_atom": 12, "magnetic_order": "none"}, "notes_on_the_results": {"notes": ["In this method it is a semimetal, whose few free carriers depend on how the Fermi level is smeared. Their plasma energy comes out about 1.4 eV (1.7 along a, 1.6 along b and 0.9 along c), which is too rough to count as a value, and the plasmon gets none either.", "The mean ε₂ of the transitions between bands is already over 1 at 0.3 eV, the lowest energy that is looked at, so no onset is given.", "At 633 nm, by axis, ε is 9.0 + 28i along a, −1.1 + 33i along b and 2.9 + 21i along c. Depending on the polarisation, it reflects 55% along a, 62% along b and 53% along c, a contrast of 9 points.", "The absorption of a small sphere of it in water has no strong, clear peak between 0.5 and 5 eV, but rises to 48 μm² per μm³ by 5 eV. The sphere's plasmon needs ε₁ near −3.5 and a small ε₂.", "From 4.05 eV to 5.78 eV, ε₁ is negative for one polarisation and positive for another, and that is the widest of several such stretches. But to count as hyperbolic it has to be larger in size than ε₂ in both, and no such range is 0.05 eV wide. Within that stretch it comes nearest at 4.62 eV, where ε is −1.8 + 10i along a, 1.8 + 10i along b and 0.24 + 11i along c."]}, "run_times": {"this_property": ["r²SCAN single point with independent-particle optics (11 atoms, 432 k-points, 153 bands, k·p interpolation between the k-points): 3.1 min on 4 vCPUs (AMD EPYC)."]}}